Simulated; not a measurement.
{"formula": "TlPbI3", "space_group": "Cmcm", "property": "electric field gradients and quadrupole couplings", "method": {"name": "r²SCAN+rVV10", "program": "dft", "known_error": "In our tests on 74 crystals, 83 quadrupole couplings of various elements lay typically 10% from the measured ones, and within 25% four times in five, though small ones can be far off."}, "notes": ["The gradients are for atoms at rest. Vzz is the tensor's principal value of largest size. A coupling is the size of eQVzz/h, for the isotope's tabulated quadrupole moment Q (Stone, IAEA, INDC(NDS)-0833, 2021). A site's number counts its element's sites in the structure's order.", "Spin–orbit coupling is left out, which can move the gradients at and beside Tl, Pb and I. In our tests it moved some heavy elements' by next to nothing, and Bi's in Bi₂Se₃ by over half.", "We haven't compared a gradient at Tl and Pb with measurement, so the known error doesn't cover it.", "The remaining notes are on the crystal's structure and ground state.", "Without spin–orbit coupling, the gap in r²SCAN+rVV10 of a halide of Tl or Pb is typically about 10% too narrow.", "With spin–orbit coupling a gap in r²SCAN+rVV10 is usually too narrow, so it needn't be nearer the real one than the gap without."], "caution": "Some of these results are doubtful; see the notes after them.", "structure": {"cell": {"a": 4.617, "b": 14.915, "c": 11.796}, "sites": [["Tl", "4c", 0, 0.2473, 0.25], ["Pb", "4a", 0, 0, 0], ["I", "4c", 0, 0.919, 0.25], ["I", "8f", 0, 0.356, 0.5583]], "relaxed_in": "r²SCAN+rVV10", "starting_structure": "a measured one from the Crystallography Open Database"}, "values": {"sites": {"Tl": {"Vzz_1e21_V_per_m2": 5.06, "asymmetry": 0.55}, "Pb": {"Vzz_1e21_V_per_m2": 2.12, "asymmetry": 0.02}, "I1": {"Vzz_1e21_V_per_m2": 19.5, "asymmetry": 0.84, "Vzz_axis": "along c", "isotope": "127I", "quadrupole_coupling_size_MHz": 324, "highest_NQR_line_MHz": 88.0}, "I2": {"Vzz_1e21_V_per_m2": -20.7, "asymmetry": 0.1, "Vzz_axis": "at 84° to its shortest bond (to Pb)", "isotope": "127I", "quadrupole_coupling_size_MHz": 344, "highest_NQR_line_MHz": 103}}}, "ground_state": {"method": "r²SCAN+rVV10", "program": "dft", "energy_above_hull_meV_per_atom": 0, "magnetic_order": "none"}, "notes_on_the_results": {"notes": ["By Löwdin's projections, I1's p orbital along the axis of Vzz holds 1.65 electrons, and the two across it 1.80 each on average; I2's p orbital along the axis of Vzz holds 1.87 electrons, and the two across it 1.70 each on average. These counts move charge from anions to cations, so they compare only between sites with like neighbours, and to about 0.03 electron. In our tests an imbalance of under 0.2 electron followed the gradient poorly.", "Where the asymmetry is near 1, Vzz's sign and axis say little.", "The remaining notes are on the crystal's structure and ground state.", "An estimate puts this formula's other structure higher. It rests on a stored DFT result in the DFT code's r²SCAN, shifted by a fit to the scale of the DFT code's r²SCAN+rVV10. Only the shift depends on a structure that a learned potential relaxed."]}, "run_times": {"this_property": ["r²SCAN+rVV10 single point with electric field gradients (10 atoms, 96 k-points): 33 s on 4 vCPUs (AMD EPYC).", "r²SCAN+rVV10 single point (10 atoms, 96 k-points): 40 s on 4 vCPUs (AMD EPYC).", "Together these used 4.9 vCPU-minutes."]}}